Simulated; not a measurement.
{"formula": "TlCuHgS2", "space_group": "P2/c", "property": "orbital make-up of the electronic states", "method": {"name": "r²SCAN+rVV10, with Löwdin's projections of the states", "program": "our DFT code", "known_error": "In our tests on 61 crystals, our DFT code and VASP agreed within 0.05 eV on a centre and 1 point on a share nine times in ten, but another choice of orbitals often changes a share by 10 to 60% of itself, and typically moves a centre by 0.1 eV, or by 0.3 for an early metal's d and 0.7 for a metal's p."}, "notes": ["Our DFT code projects the states on free atoms' orbitals, made orthogonal by Löwdin's method, and our own script averages over energy, so counts and shares are approximate.", "A shell's centre is the mean energy of the middle 80% of its filled states, over all its element's atoms, and its marks are the means around their 10% and 90% points. Its count includes its share of the bonds, so a formally empty shell has one too.", "Energies are from the valence-band top, and states are counted down to −12 eV, or −17 for Tl 6s, Tl 6p, Hg 5d and S 3p. A shell may have gaps between its marks, so its centre is a mean and needn't be a level. Weight in a distant band can pull a mark far out, and the centre too.", "The shares of the highest filled and the lowest empty state are means over any states that are degenerate with them. Those within 0.3 eV can differ, since a flatter band nearby can outweigh that state.", "These states are calculated without spin–orbit coupling, which would split Hg 5d and Tl 6p.", "The remaining notes are on the crystal's structure and ground state.", "r²SCAN+rVV10 puts Cu's and Ag's filled d levels too high, so such a compound's gap is typically 0.6 to 1.1 eV too narrow, and can close."], "caution": "Some of these results are doubtful; see the notes after them.", "values": {"filled_shells": {"Tl 6s": {"electrons_per_atom": 1.9, "centre_eV": -4.89, "lower_mark_eV": -6.9, "upper_mark_eV": -1.6}, "Tl 6p": {"electrons_per_atom": 1.0, "centre_eV": null, "lower_mark_eV": null, "upper_mark_eV": -1.5}, "Cu 3d": {"electrons_per_atom": 9.7, "centre_eV": -2.53, "lower_mark_eV": -4.1, "upper_mark_eV": -1.5}, "Hg 5d": {"electrons_per_atom": 9.9, "centre_eV": -7.34, "lower_mark_eV": -7.7, "upper_mark_eV": -5.9}, "S 3p": {"electrons_per_atom": 4.8, "centre_eV": -3.29, "lower_mark_eV": -6.5, "upper_mark_eV": -1.2}}, "shares_within_0.3_eV_of_the_valence_band_top_percent": {"S 3p": 58, "Tl 6s": 14, "Cu 3d": 13, "Hg 5d": 4, "Tl 6p": 4, "the rest": 6}, "shares_within_0.3_eV_of_the_conduction_band_bottom_percent": {"Tl 6p": 27, "S 3p": 20, "Cu 3d": 1, "Hg 5d": 1, "Tl 6s": 1, "the rest": 51}, "shares_of_the_highest_filled_state_percent": {"S 3p": 52, "Tl 6s": 16, "Cu 3d": 12, "Tl 6p": 5, "Hg 5d": 5, "the rest": 9}, "shares_of_the_lowest_empty_state_percent": {"Tl 6p": 31, "S 3p": 15, "Hg 5d": 1, "the rest": 52}}, "structure": {"cell": {"a": 6.714, "b": 5.146, "c": 7.234, "beta": 105.6}, "sites": [["Tl", "2e", 0, 0.3102, 0.25], ["Cu", "2b", 0.5, 0.5, 0], ["Hg", "2f", 0.5, 0.9244, 0.25], ["S", "4g", 0.263, 0.2136, 0.9609]], "relaxed_in": "r²SCAN+rVV10", "starting_structure": "a calculated one from the Alexandria database"}, "ground_state": {"method": "r²SCAN+rVV10", "program": "our DFT code", "energy_above_hull_meV_per_atom": 71, "magnetic_order": "none"}, "notes_on_the_results": {"notes": ["Part of Tl 6p lies far down, among the s bands, which pull its lower mark down to −13.6 eV, and can pull its centre too, which comes out at −5.21 eV, so neither is given as a value.", "The rest of the states lies in shells that aren't named, such as most elements' outer s, or in no orbital, as between the atoms. At the conduction-band bottom it is so large that the named shells are a poor description. Most metals' empty p shells aren't projected on, so their neighbours' counts and shares take in part of that weight."]}, "run_times": {"this_property": ["Our DFT code, r²SCAN+rVV10 single point with density of states (10 atoms, 150 k-points, 792-point k-mesh for the density of states): 31 s on 16 vCPUs (Intel Xeon)."]}}